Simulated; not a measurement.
{"formula": "GeNF", "space_group": "Cmc2_1", "property": "Bader charges", "method": {"name": "r²SCAN+rVV10, with Bader's analysis of the density", "program": "our DFT code", "known_error": "In our tests on over 100 crystals, our DFT code's and VASP's mean charges of an element differed by 0.01 e in the median, and by about 0.3 e at most, in perchlorates, where our DFT code's match a calculation with all the electrons."}, "notes": ["A Bader charge is not an oxidation state: in a salt it's usually smaller, and in an alloy it also counts how the atoms share the space.", "Our own script averages the atoms' charges, and gives any maximum of the density on a bond between two like atoms of a non-metal or metalloid to those atoms.", "The remaining notes are on the crystal's structure and ground state.", "The gap in r²SCAN+rVV10 is typically 20 to 30% too narrow, by our tests."], "caution": "The crystal's structure or ground state is in some doubt; see the notes after the results.", "structure": {"cell": {"a": 3.056, "b": 9.644, "c": 5.147}, "sites": [["Ge", "4a", 0, 0.1917, 0], ["N", "4a", 0, 0.2692, 0.3258], ["F", "4a", 0, 0.0159, 0.0668]], "relaxed_in": "r²SCAN+rVV10", "starting_structure": "a calculated one from the Alexandria database"}, "values": {"mean_charges_e": {"Ge": 2.34, "N": -1.61, "F": -0.73}, "mean_basin_volumes_Å3": {"Ge": 8.3, "N": 15.0, "F": 14.6}}, "ground_state": {"method": "r²SCAN+rVV10", "program": "our DFT code", "energy_above_hull_meV_per_atom": 29, "magnetic_order": "none"}, "notes_on_the_results": {"notes": ["The remaining notes are on the crystal's structure and ground state.", "The crystal lies 29 meV per atom above another structure of this formula, one from our own calculations in space group Pca2_1."]}, "run_times": {"this_property": ["Our DFT code, r²SCAN+rVV10 single point with Bader charges (6 atoms, 480 k-points): 15 s on 4 vCPUs (AMD EPYC)."]}}